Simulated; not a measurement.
{"formula": "Ba3GaS4Cl", "space_group": "Pnma", "property": "electric field gradients and quadrupole couplings", "method": {"name": "r²SCAN+rVV10", "program": "dft", "known_error": "In our tests on 74 crystals, 83 quadrupole couplings of various elements lay typically 10% from the measured ones, and within 25% four times in five, though small ones can be far off."}, "notes": ["The gradients are for atoms at rest. Vzz is the tensor's principal value of largest size. A coupling is the size of eQVzz/h, for the isotope's tabulated quadrupole moment Q (Stone, IAEA, INDC(NDS)-0833, 2021). A site's number counts its element's sites in the structure's order.", "The remaining notes are on the crystal's structure and ground state.", "The gap in r²SCAN+rVV10 is typically 20 to 30% too narrow, by our tests."], "caution": "Some of these results are doubtful; see the notes after them.", "values": {"sites": {"Ba1": {"Vzz_1e21_V_per_m2": 4.88, "asymmetry": 0.03, "isotope": "137Ba", "quadrupole_coupling_size_MHz": 27.8, "highest_NQR_line_MHz": 13.9}, "Ba2": {"Vzz_1e21_V_per_m2": 6.23, "asymmetry": 0.36, "isotope": "137Ba", "quadrupole_coupling_size_MHz": 35.6, "highest_NQR_line_MHz": 18.2}, "Ga": {"Vzz_1e21_V_per_m2": -2.72, "asymmetry": 0.33, "isotope": "69Ga", "quadrupole_coupling_size_MHz": 11.3, "highest_NQR_line_MHz": 5.73}, "S1": {"Vzz_1e21_V_per_m2": 6.1, "asymmetry": 0.05, "isotope": "33S", "quadrupole_coupling_size_MHz": 10.2, "highest_NQR_line_MHz": 5.12}, "S2": {"Vzz_1e21_V_per_m2": 7.25, "asymmetry": 0.0, "isotope": "33S", "quadrupole_coupling_size_MHz": 12.2, "highest_NQR_line_MHz": 6.08}, "S3": {"Vzz_1e21_V_per_m2": 7.55, "asymmetry": 0.14, "isotope": "33S", "quadrupole_coupling_size_MHz": 12.7, "highest_NQR_line_MHz": 6.36}, "Cl": {"Vzz_1e21_V_per_m2": 2.18, "asymmetry": 0.94, "Vzz_axis": "along b", "isotope": "35Cl", "quadrupole_coupling_size_MHz": 4.31, "highest_NQR_line_MHz": 2.45}}}, "structure": {"cell": {"a": 12.261, "b": 9.573, "c": 8.411}, "sites": [["Ba", "4c", 0.0186, 0.25, 0.0865], ["Ba", "8d", 0.1676, 0.0195, 0.5833], ["Ga", "4c", 0.3934, 0.25, 0.8104], ["S", "4c", 0.2119, 0.25, 0.8621], ["S", "4c", 0.4932, 0.25, 0.0366], ["S", "8d", 0.0736, 0.5478, 0.1873], ["Cl", "4c", 0.2685, 0.25, 0.3316]], "relaxed_in": "r²SCAN+rVV10", "starting_structure": "a measured one from the Crystallography Open Database"}, "ground_state": {"method": "r²SCAN+rVV10", "program": "dft", "energy_above_hull_meV_per_atom": 0, "magnetic_order": "none"}, "notes_on_the_results": {"notes": ["By Löwdin's projections, Cl's p orbital along the axis of Vzz holds 1.81 electrons, and the two across it 1.83 each on average. These counts move charge from anions to cations, so they compare only between sites with like neighbours, and to about 0.03 electron. In our tests an imbalance of under 0.2 electron followed the gradient poorly.", "Where the asymmetry is near 1, Vzz's sign and axis say little."]}, "run_times": {"this_property": ["r²SCAN+rVV10 single point with electric field gradients (36 atoms, 54 k-points): 27 s on 16 vCPUs (AMD EPYC).", "r²SCAN+rVV10 single point (36 atoms, 54 k-points): 40 s on 16 vCPUs (AMD EPYC).", "Together these used 18 vCPU-minutes."]}}